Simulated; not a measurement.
{"formula": "Ag4MnSe4", "space_group": "I-42m", "property": "band gap", "method": {"name": "HSE06, without phonons or spin–orbit coupling", "program": "dft", "known_error": "In our tests HSE06 left no gap in two magnets that are measured to have one of about 1 eV or more."}, "notes": ["The calculation keeps the crystal's symmetry, so it could miss a gap that needs orbitals or charges to order, or atoms to pair.", "The remaining notes are on the crystal's structure and ground state.", "r²SCAN can give a metal moments that are too large, or that the real one lacks, and can choose the wrong order."], "structure": {"cell": {"a": 6.076, "c": 10.967}, "sites": [["Ag", "4c", 0, 0.5, 0], ["Ag", "4e", 0, 0, 0.369], ["Mn", "2a", 0, 0, 0], ["Se", "8i", 0.2037, 0.2037, 0.1477]], "relaxed_in": "r²SCAN", "starting_structure": "a calculated one from the Alexandria database"}, "values": {"band_gap_eV": 0.0}, "ground_state": {"method": "r²SCAN", "program": "dft", "energy_above_hull_meV_per_atom": 82, "band_gap_eV": 0.0, "magnetic_order": "ferromagnetic"}, "notes_on_the_results": {"notes": ["The valence and conduction bands overlap, by at least 0.26 eV.", "It isn't counted as a half-metal in HSE06: the minority spin has a gap of 1.79 eV, but the Fermi level lies at or beyond its lower edge."]}, "run_times": {"this_property": ["HSE06 single point with band energies, 2 runs (9 atoms, 75 k-points, bands at 10 k-points, spin-polarised): 53 to 69 s each on 16 vCPUs (AMD EPYC).", "PBEsol+U single point, 2 runs (9 atoms, 16 k-points, spin-polarised): 8 to 10 s each on 4 vCPUs (AMD EPYC).", "PBEsol+U search for the lowest filling of the orbitals (9 atoms, 16 k-points, spin-polarised, light settings): 10 s on 4 vCPUs (AMD EPYC).", "Together these used 34 vCPU-minutes."]}}